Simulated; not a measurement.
{"formula": "Sr2RhPtZn6", "space_group": "Fm-3m", "property": "Bader charges", "method": {"name": "r²SCAN, with Bader's analysis of the density", "program": "our DFT code", "known_error": "In our tests on over 100 crystals, our DFT code's and VASP's mean charges of an element differed by 0.01 e in the median, and by about 0.3 e at most, in perchlorates, where our DFT code's match a calculation with all the electrons."}, "notes": ["A Bader charge is not an oxidation state: in a salt it's usually smaller, and in an alloy it also counts how the atoms share the space.", "Our own script averages the atoms' charges, and gives any maximum of the density on a bond between two like atoms of a non-metal or metalloid to those atoms.", "Electrons between the atoms, as in an electride, count as an atom's unless the density has a maximum there.", "The values leave out spin–orbit coupling."], "structure": {"cell": {"a": 9.614}, "sites": [["Sr", "8c", 0.25, 0.25, 0.25], ["Rh", "4a", 0, 0, 0], ["Pt", "4b", 0.5, 0.5, 0.5], ["Zn", "24e", 0.2477, 0, 0]], "relaxed_in": "r²SCAN", "starting_structure": "a calculated one from the Alexandria database"}, "values": {"mean_charges_e": {"Sr": 1.43, "Rh": -1.17, "Pt": -1.5, "Zn": -0.03}, "mean_basin_volumes_Å3": {"Sr": 21.2, "Rh": 23.3, "Pt": 27.2, "Zn": 21.5}}, "ground_state": {"method": "r²SCAN", "program": "our DFT code", "energy_above_hull_meV_per_atom": 72, "magnetic_order": "none"}, "run_times": {"this_property": ["Our DFT code, r²SCAN single point with Bader charges (10 atoms, 432 k-points): 15 s on 4 vCPUs (AMD EPYC)."]}}